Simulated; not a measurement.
{"formula": "CuGa3Cr8Se16", "space_group": "P-4m2", "property": "Bader charges", "method": {"name": "r²SCAN, with Bader's analysis of the density", "program": "our DFT code", "known_error": "In our tests on over 100 crystals, our DFT code's and VASP's mean charges of an element differed by 0.01 e in the median, and by about 0.3 e at most, in perchlorates, where our DFT code's match a calculation with all the electrons."}, "notes": ["A Bader charge is not an oxidation state: in a salt it's usually smaller, and in an alloy it also counts how the atoms share the space.", "Our own script averages the atoms' charges, and gives any maximum of the density on a bond between two like atoms of a non-metal or metalloid to those atoms.", "Electrons between the atoms, as in an electride, count as an atom's unless the density has a maximum there.", "The remaining notes are on the crystal's structure and ground state.", "Without a U, r²SCAN can turn an insulating sulfide or selenide with moments into a metal, as r²SCAN did GaV₄S₈ in our tests, though most such metals had no gap in HSE06 either.", "r²SCAN can give a metal moments that are too large, or that the real one lacks, and can choose the wrong order."], "structure": {"cell": {"a": 7.488, "c": 10.545}, "sites": [["Cu", "1a", 0, 0, 0], ["Ga", "1c", 0.5, 0.5, 0.5], ["Ga", "2g", 0, 0.5, 0.2478], ["Cr", "4j", 0.2503, 0, 0.3715], ["Cr", "4k", 0.2424, 0.5, 0.8742], ["Se", "4j", 0.2321, 0, 0.6164], ["Se", "4j", 0.2664, 0, 0.1324], ["Se", "4k", 0.2313, 0.5, 0.6333], ["Se", "4k", 0.2697, 0.5, 0.1157]], "relaxed_in": "r²SCAN", "starting_structure": "a calculated one from the Materials Project"}, "values": {"mean_charges_e": {"Cu": 0.48, "Ga": 1.02, "Cr": 1.25, "Se": -0.84}, "mean_basin_volumes_Å3": {"Cu": 15.9, "Ga": 15.9, "Cr": 10.9, "Se": 27.5}}, "ground_state": {"method": "r²SCAN", "program": "our DFT code", "energy_above_hull_meV_per_atom": 16, "magnetic_order": "ferromagnetic"}, "run_times": {"this_property": ["Our DFT code, r²SCAN single point with Bader charges (28 atoms, 200 k-points, spin-polarised): 4.7 min on 16 vCPUs (Intel Xeon)."]}}